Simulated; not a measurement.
{"formula": "Zn2Br3Cl", "space_group": "Pmm2", "property": "effective masses", "method": {"name": "r²SCAN+rVV10 without spin–orbit coupling or phonons, as the bare bands' conductivity masses, averaged over each edge's carriers at 300 K", "program": "The DFT code and BoltzTraP2 26.3.1", "known_error": "In our tests against HSE06 with spin–orbit coupling, r²SCAN's mean masses were 8% off for the electrons of 12 semiconductors and 13% off for the holes of nine, which were mostly too light."}, "notes": ["The layers lie in the ab plane.", "A carrier's mass is the harmonic mean over directions.", "The distance to the next band is the least at one k-point, among the states within 0.1 eV of the edge.", "The remaining notes are on the crystal's structure and ground state.", "The gap of a halide in r²SCAN+rVV10 is typically 25 to 35% too narrow, by our tests."], "values": {"electron_mass_mₑ": 0.32, "electron_masses_by_direction_mₑ": {"along b": 0.3, "along a": 0.33, "along c": 0.35}, "electron_mass_within_layers_mₑ": 0.31, "electron_density_of_states_mass_mₑ": 0.32, "effective_density_of_conduction_states_at_300_K_per_cm3": 4.5e+18, "conduction_bottom_at": "Γ", "distance_to_the_next_conduction_band_eV": 1.21, "hole_mass_mₑ": 1.6, "hole_masses_by_direction_mₑ": {"along a": 0.58, "along c": 13, "along b": 15}, "hole_mass_within_layers_mₑ": 1.1, "hole_density_of_states_mass_mₑ": 5.3, "effective_density_of_valence_states_at_300_K_per_cm3": 3e+20, "valence_top_at": "Γ", "distance_to_the_next_valence_band_eV": 0.03}, "structure": {"cell": {"a": 3.776, "b": 3.823, "c": 11.18}, "sites": [["Zn", "1a", 0, 0, 0], ["Zn", "1d", 0.5, 0.5, 0.4858], ["Br", "1b", 0, 0.5, 0.3521], ["Br", "1b", 0, 0.5, 0.8685], ["Br", "1c", 0.5, 0, 0.6181], ["Cl", "1c", 0.5, 0, 0.1164]], "relaxed_in": "r²SCAN+rVV10", "starting_structure": "a calculated one from the Open Quantum Materials Database"}, "ground_state": {"method": "r²SCAN+rVV10", "program": "dft", "energy_above_hull_meV_per_atom": 3, "magnetic_order": "none"}, "run_times": {"this_property": ["r²SCAN+rVV10 single point with band energies, 3 runs (6 atoms, 60 k-points): from 7 s (bands at 1 k-point) to 14 s (bands at 70 k-points) on 4 vCPUs (Intel Xeon), summing to 33 s.", "r²SCAN+rVV10 single point with band energies, 4 runs (6 atoms, 60 k-points): from 5 s to 11 s (both of those: bands at 320 k-points) on 16 vCPUs, summing to 31 s.", "BoltzTraP2, band interpolation and Boltzmann transport (6 atoms, 5 bands, 670 irreducible k-points): 25 s on 4 vCPUs (Intel Xeon).", "Together these used 12 vCPU-minutes."]}}